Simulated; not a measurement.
{"material": "amorphous Ca₀.₈Ti₀.₂O₁.₂ on 4H-SiC", "family": "amorphous insulators on GaN and silicon carbide", "design": {"channel": "4H-SiC", "host": "Ca", "guest": "Ti", "share": 0.2, "nitrogen": 0}, "what": "one periodic stack of amorphous Ca₀.₈Ti₀.₂O₁.₂ and 4H-SiC(0001), with two interfaces", "formula": "Ca36Ti9C120H24O66Si120", "method": "Quenched from the melt with the learned potential PET-MAD, and partly relaxed in r²SCAN with the channel's inner planes held. The barriers use this stack's line-up, HSE06 edges for the channel, and dielectric-dependent PBE0 edges for the vibrating glass. The channel is two mirrored halves, whose backs are capped with hydrogen and face each other across a gap.", "check_against_measurements": {"summary": "Barriers for holes were compared with 18 photoemission values from three groups, mostly of simple oxides on GaN. A change of insulator within one group's values was 0.63 eV off, against 1.03 eV for predicting no change, but among the metal oxides alone it was hardly better than predicting no change. Barriers for electrons failed the same check (1.6 eV off, no better than no change), and oxynitrides, the interface's own dipole and the other properties are unchecked.", "properties": {"barrier for holes": {"bar": "missed, with an error in a change of 0.63 eV, where 0.5 was allowed and predicting no change gives 1.03", "least_change_taken_as_resolved": "0.65 eV"}}, "failed": {"barrier for electrons": "an error in a change of 1.63 eV, against a bar of 0.50 and 1.60 for predicting no change"}}, "known_limit": "Against 12 measured cases on GaN and SiC, ten of this method's conduction edges were within about 0.8 eV, as often high as low. MgO's was about 3 eV too low, and that of an oxide of Al and Ti 1.5 eV too high. So a change in the barrier for electrons between insulators was no better than predicting none.", "caveats": ["By our own rule, a cell is partly crystallised if its cations' strongest Bragg peak is over half a perfect crystal's. Glassy ones have 0.15 to 0.4 of it, and some lie between.", "The hybrid's gaps of these glasses can miss those of real films by about 2 eV either way. Silica's is 9.9 eV against a measured 8.9 (Afanas'ev and Stesmans, 2000), and MgO's barriers on GaN are 2.3 eV for holes and 0.1 for electrons, against a measured 1.2 and 2.8 (Supardan and colleagues, 2019)."], "quench_ps": 13.8, "partly_crystallised": false, "strongest_bragg_peak_of_the_cations": 0.253, "barriers_ev": {"electrons": -0.546, "holes": 2.804}, "r2scan_gap_at_one_k_point_ev": 1.036, "largest_force_left_ev_angstrom": 0.153, "structure_from_learned_potential": {"lattice_angstrom": [[9.228, 5.328, 0.0], [-9.228, 5.328, 0.0], [0.0, 0.0, 51.317]], "sites_fractional": [["Si", 0.9973, 0.4964, 0.5347], ["Si", 0.1638, 0.8268, 0.5348], ["Si", 0.0076, 0.0004, 0.5358], ["Si", 0.1625, 0.3352, 0.5359], ["Si", 0.335, 0.6671, 0.5255], ["Si", 0.3364, 0.1757, 0.5341], ["Si", 0.5001, 0.5031, 0.5347], ["Si", 0.6717, 0.8327, 0.5363], ["Si", 0.4952, 0.0013, 0.5354], ["Si", 0.6665, 0.3331, 0.5345], ["Si", 0.8333, 0.6647, 0.5353], ["Si", 0.8292, 0.1624, 0.5346], ["C", 0.1655, 0.6637, 0.521], ["C", 0.3292, 0.0001, 0.5226], ["C", 0.1678, 0.1717, 0.5223], ["C", 0.3314, 0.4978, 0.5213], ["C", 0.5035, 0.8361, 0.5226], ["C", 0.5032, 0.3383, 0.5216], ["C", 0.6672, 0.6672, 0.5223], ["C", 0.8359, 0.9979, 0.5228], ["C", 0.6629, 0.1643, 0.522], ["C", 0.8335, 0.499, 0.522], ["C", 0.0004, 0.8305, 0.5223], ["C", 0.9971, 0.3311, 0.5221], ["Si", 0.1653, 0.6661, 0.4841], ["Si", 0.3323, 0.0005, 0.4856], ["Si", 0.1661, 0.1673, 0.4856], ["Si", 0.3326, 0.4981, 0.4843], ["Si", 0.5021, 0.8352, 0.4847], ["Si", 0.5011, 0.3345, 0.4851], ["Si", 0.6676, 0.667, 0.4856], ["Si", 0.8343, 0.9993, 0.4859], ["Si", 0.6658, 0.1666, 0.4854], ["Si", 0.8329, 0.4994, 0.4854], ["Si", 1.0, 0.8333, 0.4856], ["Si", 0.999, 0.3322, 0.4855], ["C", 0.1667, 0.5, 0.4728], ["C", 0.3333, 0.8333, 0.4728], ["C", 0.1667, 1.0, 0.4728], ["C", 0.3333, 0.3333, 0.4728], ["C", 0.5, 0.6667, 0.4728], ["C", 0.5, 0.1667, 0.4728], ["C", 0.6667, 0.5, 0.4728], ["C", 0.8333, 0.8333, 0.4728], ["C", 0.6667, 1.0, 0.4728], ["C", 0.8333, 0.3333, 0.4728], ["C", 0.0, 0.6667, 0.4728], ["C", 0.0, 0.1667, 0.4728], ["Si", 0.1667, 0.5, 0.4359], ["Si", 0.3333, 0.8333, 0.4359], ["Si", 0.1667, 1.0, 0.4359], ["Si", 0.3333, 0.3333, 0.4359], ["Si", 0.5, 0.6667, 0.4359], ["Si", 0.5, 0.1667, 0.4359], ["Si", 0.6667, 0.5, 0.4359], ["Si", 0.8333, 0.8333, 0.4359], ["Si", 0.6667, 1.0, 0.4359], ["Si", 0.8333, 0.3333, 0.4359], ["Si", 0.0, 0.6667, 0.4359], ["Si", 0.0, 0.1667, 0.4359], ["C", 0.1667, 0.6667, 0.4236], ["C", 0.3333, 0.0, 0.4236], ["C", 0.1667, 0.1667, 0.4236], ["C", 0.3333, 0.5, 0.4236], ["C", 0.5, 0.8333, 0.4236], ["C", 0.5, 0.3333, 0.4236], ["C", 0.6667, 0.6667, 0.4236], ["C", 0.8333, 0.0, 0.4236], ["C", 0.6667, 0.1667, 0.4236], ["C", 0.8333, 0.5, 0.4236], ["C", 0.0, 0.8333, 0.4236], ["C", 0.0, 0.3333, 0.4236], ["Si", 0.1667, 0.6667, 0.3868], ["Si", 0.3333, 0.0, 0.3868], ["Si", 0.1667, 0.1667, 0.3868], ["Si", 0.3333, 0.5, 0.3868], ["Si", 0.5, 0.8333, 0.3868], ["Si", 0.5, 0.3333, 0.3868], ["Si", 0.6667, 0.6667, 0.3868], ["Si", 0.8333, 0.0, 0.3868], ["Si", 0.6667, 0.1667, 0.3868], ["Si", 0.8333, 0.5, 0.3868], ["Si", 0.0, 0.8333, 0.3868], ["Si", 0.0, 0.3333, 0.3868], ["C", 1.0, 0.5, 0.3747], ["C", 0.1667, 0.8333, 0.3747], ["C", 0.0, 0.0, 0.3747], ["C", 0.1667, 0.3333, 0.3747], ["C", 0.3333, 0.6667, 0.3747], ["C", 0.3333, 0.1667, 0.3747], ["C", 0.5, 0.5, 0.3747], ["C", 0.6667, 0.8333, 0.3747], ["C", 0.5, 1.0, 0.3747], ["C", 0.6667, 0.3333, 0.3747], ["C", 0.8333, 0.6667, 0.3747], ["C", 0.8333, 0.1667, 0.3747], ["Si", 1.0, 0.5, 0.3378], ["Si", 0.1667, 0.8333, 0.3378], ["Si", 0.0, 0.0, 0.3378], ["Si", 0.1667, 0.3333, 0.3378], ["Si", 0.3333, 0.6667, 0.3378], ["Si", 0.3333, 0.1667, 0.3378], ["Si", 0.5, 0.5, 0.3378], ["Si", 0.6667, 0.8333, 0.3378], ["Si", 0.5, 1.0, 0.3378], ["Si", 0.6667, 0.3333, 0.3378], ["Si", 0.8333, 0.6667, 0.3378], ["Si", 0.8333, 0.1667, 0.3378], ["C", 0.1667, 0.6667, 0.3255], ["C", 0.3333, 0.0, 0.3255], ["C", 0.1667, 0.1667, 0.3255], ["C", 0.3333, 0.5, 0.3255], ["C", 0.5, 0.8333, 0.3255], ["C", 0.5, 0.3333, 0.3255], ["C", 0.6667, 0.6667, 0.3255], ["C", 0.8333, 0.0, 0.3255], ["C", 0.6667, 0.1667, 0.3255], ["C", 0.8333, 0.5, 0.3255], ["C", 0.0, 0.8333, 0.3255], ["C", 0.0, 0.3333, 0.3255], ["H", 0.1667, 0.6667, 0.3046], ["H", 0.3333, 0.0, 0.3046], ["H", 0.1667, 0.1667, 0.3046], ["H", 0.3333, 0.5, 0.3046], ["H", 0.5, 0.8333, 0.3046], ["H", 0.5, 0.3333, 0.3046], ["H", 0.6667, 0.6667, 0.3046], ["H", 0.8333, 0.0, 0.3046], ["H", 0.6667, 0.1667, 0.3046], ["H", 0.8333, 0.5, 0.3046], ["H", 0.0, 0.8333, 0.3046], ["H", 0.0, 0.3333, 0.3046], ["Si", 0.9926, 0.4937, 0.9994], ["Si", 0.1683, 0.8365, 0.9998], ["Si", 0.001, 0.0006, 0.0005], ["Si", 0.1652, 0.3365, 0.001], ["Si", 0.3306, 0.6654, 0.9985], ["Si", 0.3324, 0.1761, 0.9994], ["Si", 0.5015, 0.5038, 0.9999], ["Si", 0.6732, 0.8333, 0.9986], ["Si", 0.5003, 0.0048, 0.9977], ["Si", 0.6627, 0.3359, 0.0002], ["Si", 0.8396, 0.6738, 0.9987], ["Si", 0.8328, 0.1643, 0.0], ["C", 0.1638, 0.665, 0.0112], ["C", 0.3348, 0.005, 0.0113], ["C", 0.1645, 0.1685, 0.0126], ["C", 0.3343, 0.5034, 0.0123], ["C", 0.5009, 0.8349, 0.01], ["C", 0.4988, 0.3369, 0.0128], ["C", 0.6707, 0.6683, 0.012], ["C", 0.8342, 0.9996, 0.0125], ["C", 0.6661, 0.1681, 0.0116], ["C", 0.8323, 0.5032, 0.0118], ["C", 0.0025, 0.8357, 0.0124], ["C", 0.9969, 0.3325, 0.0129], ["Si", 0.1662, 0.6661, 0.0484], ["Si", 0.334, 0.0011, 0.0484], ["Si", 0.1662, 0.1667, 0.0491], ["Si", 0.3338, 0.501, 0.0489], ["Si", 0.5002, 0.8337, 0.0479], ["Si", 0.4997, 0.3339, 0.0491], ["Si", 0.6677, 0.6669, 0.0487], ["Si", 0.8334, 0.9998, 0.049], ["Si", 0.6661, 0.1665, 0.0485], ["Si", 0.8331, 0.5009, 0.0487], ["Si", 0.0002, 0.8335, 0.049], ["Si", 0.9992, 0.3332, 0.0491], ["C", 0.1667, 0.5, 0.0612], ["C", 0.3333, 0.8333, 0.0612], ["C", 0.1667, 1.0, 0.0612], ["C", 0.3333, 0.3333, 0.0612], ["C", 0.5, 0.6667, 0.0612], ["C", 0.5, 0.1667, 0.0612], ["C", 0.6667, 0.5, 0.0612], ["C", 0.8333, 0.8333, 0.0612], ["C", 0.6667, 1.0, 0.0612], ["C", 0.8333, 0.3333, 0.0612], ["C", 0.0, 0.6667, 0.0612], ["C", 0.0, 0.1667, 0.0612], ["Si", 0.1667, 0.5, 0.0981], ["Si", 0.3333, 0.8333, 0.0981], ["Si", 0.1667, 1.0, 0.0981], ["Si", 0.3333, 0.3333, 0.0981], ["Si", 0.5, 0.6667, 0.0981], ["Si", 0.5, 0.1667, 0.0981], ["Si", 0.6667, 0.5, 0.0981], ["Si", 0.8333, 0.8333, 0.0981], ["Si", 0.6667, 1.0, 0.0981], ["Si", 0.8333, 0.3333, 0.0981], ["Si", 0.0, 0.6667, 0.0981], ["Si", 0.0, 0.1667, 0.0981], ["C", 0.1667, 0.6667, 0.1104], ["C", 0.3333, 0.0, 0.1104], ["C", 0.1667, 0.1667, 0.1104], ["C", 0.3333, 0.5, 0.1104], ["C", 0.5, 0.8333, 0.1104], ["C", 0.5, 0.3333, 0.1104], ["C", 0.6667, 0.6667, 0.1104], ["C", 0.8333, 0.0, 0.1104], ["C", 0.6667, 0.1667, 0.1104], ["C", 0.8333, 0.5, 0.1104], ["C", 0.0, 0.8333, 0.1104], ["C", 0.0, 0.3333, 0.1104], ["Si", 0.1667, 0.6667, 0.1472], ["Si", 0.3333, 0.0, 0.1472], ["Si", 0.1667, 0.1667, 0.1472], ["Si", 0.3333, 0.5, 0.1472], ["Si", 0.5, 0.8333, 0.1472], ["Si", 0.5, 0.3333, 0.1472], ["Si", 0.6667, 0.6667, 0.1472], ["Si", 0.8333, 0.0, 0.1472], ["Si", 0.6667, 0.1667, 0.1472], ["Si", 0.8333, 0.5, 0.1472], ["Si", 0.0, 0.8333, 0.1472], ["Si", 0.0, 0.3333, 0.1472], ["C", 1.0, 0.5, 0.1594], ["C", 0.1667, 0.8333, 0.1594], ["C", 0.0, 0.0, 0.1594], ["C", 0.1667, 0.3333, 0.1594], ["C", 0.3333, 0.6667, 0.1594], ["C", 0.3333, 0.1667, 0.1594], ["C", 0.5, 0.5, 0.1594], ["C", 0.6667, 0.8333, 0.1594], ["C", 0.5, 1.0, 0.1594], ["C", 0.6667, 0.3333, 0.1594], ["C", 0.8333, 0.6667, 0.1594], ["C", 0.8333, 0.1667, 0.1594], ["Si", 1.0, 0.5, 0.1963], ["Si", 0.1667, 0.8333, 0.1963], ["Si", 0.0, 0.0, 0.1963], ["Si", 0.1667, 0.3333, 0.1963], ["Si", 0.3333, 0.6667, 0.1963], ["Si", 0.3333, 0.1667, 0.1963], ["Si", 0.5, 0.5, 0.1963], ["Si", 0.6667, 0.8333, 0.1963], ["Si", 0.5, 1.0, 0.1963], ["Si", 0.6667, 0.3333, 0.1963], ["Si", 0.8333, 0.6667, 0.1963], ["Si", 0.8333, 0.1667, 0.1963], ["C", 0.1667, 0.6667, 0.2085], ["C", 0.3333, 0.0, 0.2085], ["C", 0.1667, 0.1667, 0.2085], ["C", 0.3333, 0.5, 0.2085], ["C", 0.5, 0.8333, 0.2085], ["C", 0.5, 0.3333, 0.2085], ["C", 0.6667, 0.6667, 0.2085], ["C", 0.8333, 0.0, 0.2085], ["C", 0.6667, 0.1667, 0.2085], ["C", 0.8333, 0.5, 0.2085], ["C", 0.0, 0.8333, 0.2085], ["C", 0.0, 0.3333, 0.2085], ["H", 0.1667, 0.6667, 0.2294], ["H", 0.3333, 0.0, 0.2294], ["H", 0.1667, 0.1667, 0.2294], ["H", 0.3333, 0.5, 0.2294], ["H", 0.5, 0.8333, 0.2294], ["H", 0.5, 0.3333, 0.2294], ["H", 0.6667, 0.6667, 0.2294], ["H", 0.8333, 0.0, 0.2294], ["H", 0.6667, 0.1667, 0.2294], ["H", 0.8333, 0.5, 0.2294], ["H", 0.0, 0.8333, 0.2294], ["H", 0.0, 0.3333, 0.2294], ["Ca", 0.6488, 0.9914, 0.5934], ["Ca", 0.1445, 0.8176, 0.7567], ["O", 0.666, 0.3303, 0.5664], ["O", 0.0596, 0.605, 0.8998], ["O", 0.69, 0.8306, 0.9672], ["O", 0.3377, 0.2253, 0.6732], ["O", 0.536, 0.516, 0.8297], ["O", 0.5089, 0.103, 0.6187], ["Ti", 0.3851, 0.9109, 0.6326], ["Ti", 0.7997, 0.7551, 0.6567], ["O", 0.6187, 0.6293, 0.7396], ["Ca", 0.8243, 0.0689, 0.6614], ["O", 0.8889, 0.9918, 0.7813], ["Ca", 0.9613, 0.9935, 0.6055], ["O", 0.6559, 0.3409, 0.9686], ["O", 0.9993, 0.9915, 0.968], ["Ca", 0.07, 0.104, 0.8893], ["O", 0.1565, 0.3187, 0.9094], ["O", 0.2029, 0.6407, 0.746], ["Ti", 0.798, 0.3131, 0.7035], ["O", 0.1623, 0.3435, 0.9697], ["Ti", 0.722, 0.6294, 0.8383], ["Ca", 0.975, 0.6453, 0.5978], ["Ti", 0.2014, 0.584, 0.78], ["O", 0.8193, 0.6919, 0.9126], ["O", 0.6689, 0.8145, 0.658], ["O", 0.497, 0.0082, 0.9653], ["Ca", 0.2005, 0.7185, 0.7015], ["O", 0.1647, 0.7975, 0.5661], ["O", 0.8511, 0.1068, 0.62], ["Ca", 0.4594, 0.6748, 0.8271], ["O", 0.8579, 0.6932, 0.9661], ["O", 0.9384, 0.7631, 0.7406], ["O", 0.1684, 0.8384, 0.968], ["O", 0.6361, 0.3298, 0.711], ["O", 0.9574, 0.9037, 0.6748], ["O", 0.4369, 0.7932, 0.6171], ["O", 0.6682, 0.8291, 0.568], ["Ca", 0.1249, 0.6525, 0.9451], ["Ca", 0.2536, 0.6384, 0.5866], ["Ca", 0.9655, 0.4205, 0.6506], ["O", 0.1788, 0.1439, 0.6264], ["O", 0.8414, 0.7173, 0.8119], ["Ca", 0.286, 0.0044, 0.5859], ["O", 0.1461, 0.7008, 0.7964], ["Ca", 0.2269, 0.5297, 0.8883], ["O", 0.2286, 0.5516, 0.8445], ["O", 0.322, 0.6599, 0.9659], ["O", 0.8433, 0.5783, 0.859], ["O", 0.8591, 0.9628, 0.9182], ["Ca", 0.6774, 0.7767, 0.895], ["Ca", 0.1169, 0.3701, 0.707], ["O", 0.818, 0.1546, 0.5658], ["Ca", 0.5219, 0.8324, 0.9464], ["Ca", 0.4227, 0.6658, 0.658], ["O", 0.8534, 0.758, 0.6226], ["Ca", 0.9839, 0.196, 0.7601], ["O", 0.7543, 0.4111, 0.9109], ["Ti", 0.6259, 0.2924, 0.6012], ["O", 0.3372, 0.4497, 0.6362], ["O", 0.7519, 0.2367, 0.6711], ["Ca", 0.0531, 0.6144, 0.8344], ["O", 0.3522, 0.1992, 0.5652], ["O", 0.2273, 0.9524, 0.7174], ["Ca", 0.6736, 0.517, 0.9442], ["O", 0.0674, 0.2733, 0.6667], ["Ca", 0.5922, 0.341, 0.6596], ["O", 0.4803, 0.991, 0.5667], ["Ca", 0.9016, 0.9594, 0.8226], ["O", 0.098, 0.947, 0.921], ["O", 0.0657, 0.1385, 0.8467], ["O", 0.8349, 0.1566, 0.9684], ["Ti", 0.9307, 0.8653, 0.939], ["O", 0.4823, 0.5113, 0.5658], ["Ca", 0.6594, 0.6431, 0.5927], ["O", 0.3476, 0.8646, 0.6666], ["O", 0.8298, 0.659, 0.5668], ["O", 0.9734, 0.4755, 0.9676], ["O", 0.9647, 0.4895, 0.6956], ["O", 0.7958, 0.3797, 0.6173], ["Ca", 0.0155, 0.1773, 0.9445], ["O", 0.5512, 0.3947, 0.6141], ["Ca", 0.3662, 0.2013, 0.7167], ["Ca", 0.9633, 0.3196, 0.5934], ["O", 0.3901, 0.6416, 0.7856], ["O", 0.1678, 0.3584, 0.5676], ["O", 0.2078, 0.8739, 0.6228], ["Ti", 0.2291, 0.281, 0.6517], ["O", 0.8746, 0.2261, 0.7234], ["Ca", 0.1864, 0.9785, 0.6607], ["O", 0.4483, 0.6693, 0.9101], ["O", 0.7256, 0.5774, 0.6712], ["O", 0.1013, 0.5399, 0.6174], ["O", 0.5045, 0.5108, 0.9683], ["O", 0.7033, 0.7849, 0.8508], ["Ca", 0.7811, 0.7561, 0.7696], ["O", 0.3277, 0.1942, 0.9683], ["O", 0.3151, 0.5909, 0.6975], ["O", 0.16, 0.2102, 0.7302], ["O", 0.0949, 0.3902, 0.7892], ["Ca", 0.4262, 0.6358, 0.7369], ["Ca", 0.3303, 0.3401, 0.5939], ["Ca", 0.1889, 0.341, 0.8251], ["O", 0.0358, 0.0024, 0.5666], ["Ca", 0.313, 0.0294, 0.9453], ["O", 0.0104, 0.5069, 0.5659], ["Ca", 0.7571, 0.5828, 0.7156], ["Ca", 0.33, 0.4687, 0.9421], ["Ti", 0.8758, 0.573, 0.895], ["Ca", 0.0242, 0.9686, 0.7176], ["Ca", 0.7867, 0.2926, 0.9449]]}, "structure_after_r2scan": {"lattice_angstrom": [[9.228, 5.328, 0.0], [-9.228, 5.328, 0.0], [0.0, 0.0, 51.317]], "sites_fractional": [["Si", 0.9964, 0.4938, 0.5343], ["Si", 0.1667, 0.8269, 0.5347], ["Si", 0.0101, 0.002, 0.5351], ["Si", 0.1611, 0.3337, 0.5352], ["Si", 0.3357, 0.6691, 0.5261], ["Si", 0.3382, 0.1719, 0.5344], ["Si", 0.496, 0.5003, 0.5344], ["Si", 0.6733, 0.8311, 0.5372], ["Si", 0.5004, 0.0111, 0.5362], ["Si", 0.669, 0.3383, 0.5334], ["Si", 0.8367, 0.6682, 0.5351], ["Si", 0.8265, 0.1582, 0.5342], ["C", 0.1653, 0.6624, 0.5211], ["C", 0.3316, 0.9996, 0.5227], ["C", 0.1709, 0.1722, 0.5224], ["C", 0.3305, 0.4992, 0.5213], ["C", 0.5049, 0.8394, 0.5248], ["C", 0.5016, 0.3371, 0.5216], ["C", 0.6663, 0.6653, 0.5228], ["C", 0.8365, 0.996, 0.5227], ["C", 0.6654, 0.1687, 0.5216], ["C", 0.8358, 0.5024, 0.5218], ["C", 0.0031, 0.8326, 0.5221], ["C", 0.9951, 0.3281, 0.522], ["Si", 0.1652, 0.6654, 0.484], ["Si", 0.3329, 0.0005, 0.4856], ["Si", 0.1669, 0.1675, 0.4855], ["Si", 0.3322, 0.4985, 0.4841], ["Si", 0.502, 0.8355, 0.485], ["Si", 0.5006, 0.3341, 0.4851], ["Si", 0.6675, 0.6667, 0.4857], ["Si", 0.8344, 0.9985, 0.4858], ["Si", 0.666, 0.1674, 0.4852], ["Si", 0.8335, 0.5001, 0.4852], ["Si", 0.0005, 0.8335, 0.4855], ["Si", 0.9984, 0.3315, 0.4853], ["C", 0.1667, 0.5, 0.4728], ["C", 0.3333, 0.8333, 0.4728], ["C", 0.1667, 1.0, 0.4728], ["C", 0.3333, 0.3333, 0.4728], ["C", 0.5, 0.6667, 0.4728], ["C", 0.5, 0.1667, 0.4728], ["C", 0.6667, 0.5, 0.4728], ["C", 0.8333, 0.8333, 0.4728], ["C", 0.6667, 1.0, 0.4728], ["C", 0.8333, 0.3333, 0.4728], ["C", 0.0, 0.6667, 0.4728], ["C", 0.0, 0.1667, 0.4728], ["Si", 0.1667, 0.5, 0.4359], ["Si", 0.3333, 0.8333, 0.4359], ["Si", 0.1667, 1.0, 0.4359], ["Si", 0.3333, 0.3333, 0.4359], ["Si", 0.5, 0.6667, 0.4359], ["Si", 0.5, 0.1667, 0.4359], ["Si", 0.6667, 0.5, 0.4359], ["Si", 0.8333, 0.8333, 0.4359], ["Si", 0.6667, 1.0, 0.4359], ["Si", 0.8333, 0.3333, 0.4359], ["Si", 0.0, 0.6667, 0.4359], ["Si", 0.0, 0.1667, 0.4359], ["C", 0.1667, 0.6667, 0.4236], ["C", 0.3333, 0.0, 0.4236], ["C", 0.1667, 0.1667, 0.4236], ["C", 0.3333, 0.5, 0.4236], ["C", 0.5, 0.8333, 0.4236], ["C", 0.5, 0.3333, 0.4236], ["C", 0.6667, 0.6667, 0.4236], ["C", 0.8333, 0.0, 0.4236], ["C", 0.6667, 0.1667, 0.4236], ["C", 0.8333, 0.5, 0.4236], ["C", 0.0, 0.8333, 0.4236], ["C", 0.0, 0.3333, 0.4236], ["Si", 0.1667, 0.6667, 0.3868], ["Si", 0.3333, 0.0, 0.3868], ["Si", 0.1667, 0.1667, 0.3868], ["Si", 0.3333, 0.5, 0.3868], ["Si", 0.5, 0.8333, 0.3868], ["Si", 0.5, 0.3333, 0.3868], ["Si", 0.6667, 0.6667, 0.3868], ["Si", 0.8333, 0.0, 0.3868], ["Si", 0.6667, 0.1667, 0.3868], ["Si", 0.8333, 0.5, 0.3868], ["Si", 0.0, 0.8333, 0.3868], ["Si", 0.0, 0.3333, 0.3868], ["C", 1.0, 0.5, 0.3747], ["C", 0.1667, 0.8333, 0.3747], ["C", 0.0, 0.0, 0.3747], ["C", 0.1667, 0.3333, 0.3747], ["C", 0.3333, 0.6667, 0.3747], ["C", 0.3333, 0.1667, 0.3747], ["C", 0.5, 0.5, 0.3747], ["C", 0.6667, 0.8333, 0.3747], ["C", 0.5, 1.0, 0.3747], ["C", 0.6667, 0.3333, 0.3747], ["C", 0.8333, 0.6667, 0.3747], ["C", 0.8333, 0.1667, 0.3747], ["Si", 1.0, 0.5, 0.3378], ["Si", 0.1667, 0.8333, 0.3378], ["Si", 0.0, 0.0, 0.3378], ["Si", 0.1667, 0.3333, 0.3378], ["Si", 0.3333, 0.6667, 0.3378], ["Si", 0.3333, 0.1667, 0.3378], ["Si", 0.5, 0.5, 0.3378], ["Si", 0.6667, 0.8333, 0.3378], ["Si", 0.5, 1.0, 0.3378], ["Si", 0.6667, 0.3333, 0.3378], ["Si", 0.8333, 0.6667, 0.3378], ["Si", 0.8333, 0.1667, 0.3378], ["C", 0.1667, 0.6667, 0.3255], ["C", 0.3333, 0.0, 0.3255], ["C", 0.1667, 0.1667, 0.3255], ["C", 0.3333, 0.5, 0.3255], ["C", 0.5, 0.8333, 0.3255], ["C", 0.5, 0.3333, 0.3255], ["C", 0.6667, 0.6667, 0.3255], ["C", 0.8333, 0.0, 0.3255], ["C", 0.6667, 0.1667, 0.3255], ["C", 0.8333, 0.5, 0.3255], ["C", 0.0, 0.8333, 0.3255], ["C", 0.0, 0.3333, 0.3255], ["H", 0.1667, 0.6667, 0.3046], ["H", 0.3333, 0.0, 0.3046], ["H", 0.1667, 0.1667, 0.3046], ["H", 0.3333, 0.5, 0.3046], ["H", 0.5, 0.8333, 0.3046], ["H", 0.5, 0.3333, 0.3046], ["H", 0.6667, 0.6667, 0.3046], ["H", 0.8333, 0.0, 0.3046], ["H", 0.6667, 0.1667, 0.3046], ["H", 0.8333, 0.5, 0.3046], ["H", 0.0, 0.8333, 0.3046], ["H", 0.0, 0.3333, 0.3046], ["Si", 0.9909, 0.4915, 0.9994], ["Si", 0.1667, 0.8332, 0.9999], ["Si", 0.0011, 0.9986, 0.001], ["Si", 0.1628, 0.3335, 0.001], ["Si", 0.3286, 0.6618, 0.9987], ["Si", 0.3322, 0.176, 0.9993], ["Si", 0.5023, 0.5028, 0.0004], ["Si", 0.6731, 0.8319, 0.9989], ["Si", 0.5007, 0.0022, 0.9978], ["Si", 0.6613, 0.3336, 0.0008], ["Si", 0.8383, 0.6714, 0.9995], ["Si", 0.8331, 0.1622, 0.0004], ["C", 0.1627, 0.6628, 0.0111], ["C", 0.3342, 0.0035, 0.0107], ["C", 0.1641, 0.167, 0.0126], ["C", 0.3331, 0.5004, 0.0121], ["C", 0.5, 0.8324, 0.0098], ["C", 0.4982, 0.3353, 0.013], ["C", 0.6704, 0.6673, 0.0123], ["C", 0.8344, 0.9979, 0.0126], ["C", 0.6659, 0.1662, 0.0115], ["C", 0.8312, 0.501, 0.0118], ["C", 0.0022, 0.8339, 0.0126], ["C", 0.9962, 0.3313, 0.0129], ["Si", 0.1658, 0.6655, 0.0485], ["Si", 0.3339, 0.001, 0.0483], ["Si", 0.1661, 0.1665, 0.0492], ["Si", 0.3334, 0.5003, 0.0489], ["Si", 0.4999, 0.8331, 0.048], ["Si", 0.4994, 0.3336, 0.0493], ["Si", 0.6677, 0.6667, 0.0489], ["Si", 0.8336, 0.9995, 0.0491], ["Si", 0.6661, 0.1661, 0.0486], ["Si", 0.8329, 0.5005, 0.0488], ["Si", 0.0001, 0.8332, 0.0492], ["Si", 0.9991, 0.333, 0.0492], ["C", 0.1667, 0.5, 0.0612], ["C", 0.3333, 0.8333, 0.0612], ["C", 0.1667, 1.0, 0.0612], ["C", 0.3333, 0.3333, 0.0612], ["C", 0.5, 0.6667, 0.0612], ["C", 0.5, 0.1667, 0.0612], ["C", 0.6667, 0.5, 0.0612], ["C", 0.8333, 0.8333, 0.0612], ["C", 0.6667, 1.0, 0.0612], ["C", 0.8333, 0.3333, 0.0612], ["C", 0.0, 0.6667, 0.0612], ["C", 0.0, 0.1667, 0.0612], ["Si", 0.1667, 0.5, 0.0981], ["Si", 0.3333, 0.8333, 0.0981], ["Si", 0.1667, 1.0, 0.0981], ["Si", 0.3333, 0.3333, 0.0981], ["Si", 0.5, 0.6667, 0.0981], ["Si", 0.5, 0.1667, 0.0981], ["Si", 0.6667, 0.5, 0.0981], ["Si", 0.8333, 0.8333, 0.0981], ["Si", 0.6667, 1.0, 0.0981], ["Si", 0.8333, 0.3333, 0.0981], ["Si", 0.0, 0.6667, 0.0981], ["Si", 0.0, 0.1667, 0.0981], ["C", 0.1667, 0.6667, 0.1104], ["C", 0.3333, 0.0, 0.1104], ["C", 0.1667, 0.1667, 0.1104], ["C", 0.3333, 0.5, 0.1104], ["C", 0.5, 0.8333, 0.1104], ["C", 0.5, 0.3333, 0.1104], ["C", 0.6667, 0.6667, 0.1104], ["C", 0.8333, 0.0, 0.1104], ["C", 0.6667, 0.1667, 0.1104], ["C", 0.8333, 0.5, 0.1104], ["C", 0.0, 0.8333, 0.1104], ["C", 0.0, 0.3333, 0.1104], ["Si", 0.1667, 0.6667, 0.1472], ["Si", 0.3333, 0.0, 0.1472], ["Si", 0.1667, 0.1667, 0.1472], ["Si", 0.3333, 0.5, 0.1472], ["Si", 0.5, 0.8333, 0.1472], ["Si", 0.5, 0.3333, 0.1472], ["Si", 0.6667, 0.6667, 0.1472], ["Si", 0.8333, 0.0, 0.1472], ["Si", 0.6667, 0.1667, 0.1472], ["Si", 0.8333, 0.5, 0.1472], ["Si", 0.0, 0.8333, 0.1472], ["Si", 0.0, 0.3333, 0.1472], ["C", 1.0, 0.5, 0.1594], ["C", 0.1667, 0.8333, 0.1594], ["C", 0.0, 0.0, 0.1594], ["C", 0.1667, 0.3333, 0.1594], ["C", 0.3333, 0.6667, 0.1594], ["C", 0.3333, 0.1667, 0.1594], ["C", 0.5, 0.5, 0.1594], ["C", 0.6667, 0.8333, 0.1594], ["C", 0.5, 1.0, 0.1594], ["C", 0.6667, 0.3333, 0.1594], ["C", 0.8333, 0.6667, 0.1594], ["C", 0.8333, 0.1667, 0.1594], ["Si", 1.0, 0.5, 0.1963], ["Si", 0.1667, 0.8333, 0.1963], ["Si", 0.0, 0.0, 0.1963], ["Si", 0.1667, 0.3333, 0.1963], ["Si", 0.3333, 0.6667, 0.1963], ["Si", 0.3333, 0.1667, 0.1963], ["Si", 0.5, 0.5, 0.1963], ["Si", 0.6667, 0.8333, 0.1963], ["Si", 0.5, 1.0, 0.1963], ["Si", 0.6667, 0.3333, 0.1963], ["Si", 0.8333, 0.6667, 0.1963], ["Si", 0.8333, 0.1667, 0.1963], ["C", 0.1667, 0.6667, 0.2085], ["C", 0.3333, 0.0, 0.2085], ["C", 0.1667, 0.1667, 0.2085], ["C", 0.3333, 0.5, 0.2085], ["C", 0.5, 0.8333, 0.2085], ["C", 0.5, 0.3333, 0.2085], ["C", 0.6667, 0.6667, 0.2085], ["C", 0.8333, 0.0, 0.2085], ["C", 0.6667, 0.1667, 0.2085], ["C", 0.8333, 0.5, 0.2085], ["C", 0.0, 0.8333, 0.2085], ["C", 0.0, 0.3333, 0.2085], ["H", 0.1667, 0.6667, 0.2294], ["H", 0.3333, 0.0, 0.2294], ["H", 0.1667, 0.1667, 0.2294], ["H", 0.3333, 0.5, 0.2294], ["H", 0.5, 0.8333, 0.2294], ["H", 0.5, 0.3333, 0.2294], ["H", 0.6667, 0.6667, 0.2294], ["H", 0.8333, 0.0, 0.2294], ["H", 0.6667, 0.1667, 0.2294], ["H", 0.8333, 0.5, 0.2294], ["H", 0.0, 0.8333, 0.2294], ["H", 0.0, 0.3333, 0.2294], ["Ca", 0.623, 0.9644, 0.5948], ["Ca", 0.1042, 0.7448, 0.7589], ["O", 0.671, 0.3505, 0.5654], ["O", 0.0518, 0.5772, 0.8967], ["O", 0.6909, 0.8296, 0.9675], ["O", 0.3021, 0.1656, 0.6717], ["O", 0.5041, 0.4693, 0.8325], ["O", 0.4476, 0.0467, 0.6203], ["Ti", 0.3379, 0.8555, 0.6308], ["Ti", 0.7662, 0.691, 0.6565], ["O", 0.593, 0.5941, 0.7368], ["Ca", 0.799, 0.0126, 0.6603], ["O", 0.8815, 0.9441, 0.7805], ["Ca", 0.8859, 0.9172, 0.5971], ["O", 0.6513, 0.3361, 0.9691], ["O", 0.0043, 0.9878, 0.9681], ["Ca", 0.0769, 0.0778, 0.8902], ["O", 0.1618, 0.2964, 0.9091], ["O", 0.1753, 0.5769, 0.7485], ["Ti", 0.7731, 0.2594, 0.7043], ["O", 0.154, 0.3354, 0.9696], ["Ti", 0.6957, 0.585, 0.8386], ["Ca", 0.9768, 0.6308, 0.5966], ["Ti", 0.1911, 0.5343, 0.7826], ["O", 0.8258, 0.6741, 0.9121], ["O", 0.6407, 0.7576, 0.6587], ["O", 0.4998, 0.0038, 0.9651], ["Ca", 0.1623, 0.6681, 0.7007], ["O", 0.1697, 0.7975, 0.5658], ["O", 0.8254, 0.0551, 0.6194], ["Ca", 0.4486, 0.6452, 0.8289], ["O", 0.858, 0.6897, 0.9665], ["O", 0.9039, 0.6961, 0.7408], ["O", 0.1636, 0.831, 0.9679], ["O", 0.6171, 0.2756, 0.7151], ["O", 0.9236, 0.8263, 0.6767], ["O", 0.4074, 0.7496, 0.6157], ["O", 0.6758, 0.8223, 0.5692], ["Ca", 0.124, 0.6463, 0.945], ["Ca", 0.23, 0.5842, 0.5868], ["Ca", 0.9274, 0.3589, 0.6501], ["O", 0.1492, 0.0971, 0.6242], ["O", 0.7981, 0.6649, 0.8104], ["Ca", 0.2281, 0.9896, 0.5891], ["O", 0.1164, 0.6351, 0.7994], ["Ca", 0.2316, 0.5081, 0.89], ["O", 0.2246, 0.5132, 0.8461], ["O", 0.317, 0.651, 0.9659], ["O", 0.8242, 0.5403, 0.8585], ["O", 0.8708, 0.9489, 0.9181], ["Ca", 0.6837, 0.7622, 0.896], ["Ca", 0.0953, 0.3193, 0.7062], ["O", 0.8008, 0.1328, 0.565], ["Ca", 0.5182, 0.8196, 0.9472], ["Ca", 0.3931, 0.6201, 0.6572], ["O", 0.827, 0.7068, 0.6225], ["Ca", 0.9813, 0.1525, 0.7604], ["O", 0.7448, 0.3873, 0.9109], ["Ti", 0.5774, 0.2277, 0.5928], ["O", 0.3095, 0.404, 0.6356], ["O", 0.7223, 0.176, 0.672], ["Ca", 0.0435, 0.5612, 0.8391], ["O", 0.3578, 0.1842, 0.566], ["O", 0.202, 0.8896, 0.722], ["Ca", 0.6764, 0.5126, 0.9451], ["O", 0.0403, 0.2195, 0.666], ["Ca", 0.5601, 0.2629, 0.6513], ["O", 0.5026, 0.0348, 0.568], ["Ca", 0.8964, 0.9162, 0.8221], ["O", 0.1074, 0.929, 0.9213], ["O", 0.0675, 0.0935, 0.8464], ["O", 0.8354, 0.151, 0.9687], ["Ti", 0.9426, 0.8561, 0.9406], ["O", 0.4674, 0.4981, 0.5657], ["Ca", 0.648, 0.5725, 0.5916], ["O", 0.2974, 0.8116, 0.665], ["O", 0.8408, 0.6714, 0.5668], ["O", 0.9687, 0.4724, 0.9673], ["O", 0.9361, 0.4345, 0.6946], ["O", 0.7283, 0.2707, 0.6138], ["Ca", 0.0095, 0.1661, 0.9445], ["O", 0.5191, 0.3365, 0.6108], ["Ca", 0.3416, 0.1379, 0.7154], ["Ca", 0.9402, 0.2834, 0.5929], ["O", 0.3849, 0.6195, 0.7872], ["O", 0.1608, 0.3517, 0.5671], ["O", 0.1601, 0.8168, 0.6202], ["Ti", 0.2018, 0.2303, 0.6502], ["O", 0.8593, 0.183, 0.7246], ["Ca", 0.1398, 0.9251, 0.6564], ["O", 0.4532, 0.6561, 0.9103], ["O", 0.69, 0.5076, 0.6682], ["O", 0.0648, 0.4916, 0.618], ["O", 0.5109, 0.5133, 0.9687], ["O", 0.6903, 0.7465, 0.8511], ["Ca", 0.7489, 0.7072, 0.7683], ["O", 0.3282, 0.1967, 0.968], ["O", 0.2861, 0.5496, 0.6971], ["O", 0.1386, 0.1541, 0.7288], ["O", 0.1067, 0.3404, 0.7909], ["Ca", 0.4059, 0.6097, 0.7351], ["Ca", 0.3097, 0.3153, 0.5929], ["Ca", 0.2079, 0.3047, 0.8279], ["O", 0.0416, 0.0079, 0.5663], ["Ca", 0.3166, 0.0264, 0.947], ["O", 0.0043, 0.4938, 0.5658], ["Ca", 0.7212, 0.5264, 0.7141], ["Ca", 0.3298, 0.4502, 0.944], ["Ti", 0.8667, 0.5467, 0.8946], ["Ca", 0.0011, 0.9071, 0.7188], ["Ca", 0.7764, 0.2794, 0.9465]]}, "definitions": "The barrier for holes is the channel's valence edge less the insulator's, and that for electrons is the insulator's conduction edge less the channel's. By our own rule, the glass's valence edge passes over one filled level for every 20 anions, which in oxides usually puts it 0.2 to 0.7 eV under the highest, and with nitrogen can put it further. Its conduction edge passes over up to as many empty levels that are spread over fewer than ten atoms.", "run_times": ["r²SCAN and HSE06 on the channel's crystal (8 atoms): 8 s on 16 vCPUs (Intel Xeon).", "melt, quench and vibrations of the glass with PET-MAD, 6 runs (110 atoms): 1,774 to 5,575 s each on 4 vCPUs (AMD EPYC).", "r²SCAN relaxation of the glass in the DFT code, 6 runs (110 atoms): 183 to 879 s each on 16 vCPUs (Intel Xeon).", "levels of the glass in the DFT code, once with HSE06 and twice with dielectric-dependent PBE0, 6 runs (110 atoms): 366 to 695 s each on 16 vCPUs (AMD EPYC, Intel Xeon).", "melt and quench of the insulator on the channel with PET-MAD, 10 runs (279 atoms): 782 to 3,190 s each on 16 vCPUs (AMD EPYC, Intel Xeon).", "r²SCAN relaxation of the stack in the DFT code, 10 runs (375 atoms): 190 to 573 s each on 16 vCPUs (AMD EPYC, Intel Xeon)."]}